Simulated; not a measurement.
{"formula": "K2Pb3Cl8", "space_group": "C2/m", "property": "orbital make-up of the electronic states", "method": {"name": "r²SCAN+rVV10, with Löwdin's projections of the states", "program": "our DFT code", "known_error": "In our tests on 61 crystals, our DFT code and VASP agreed within 0.05 eV on a centre and 1 point on a share nine times in ten, but another choice of orbitals often changes a share by 10 to 60% of itself, and typically moves a centre by 0.1 eV, or by 0.3 for an early metal's d and 0.7 for a metal's p."}, "notes": ["Our DFT code projects the states on free atoms' orbitals, made orthogonal by Löwdin's method, and our own script averages over energy, so counts and shares are approximate.", "A shell's centre is the mean energy of the middle 80% of its filled states, over all its element's atoms, and its marks are the means around their 10% and 90% points. Its count includes its share of the bonds, so a formally empty shell has one too.", "Energies are from the valence-band top, and states are counted down to −17 eV. A shell may have gaps between its marks, so its centre is a mean and needn't be a level. Weight in a distant band can pull a mark far out, and the centre too.", "The shares of the highest filled and the lowest empty state are means over any states that are degenerate with them. Those within 0.3 eV can differ, since a flatter band nearby can outweigh that state.", "The rest of the states lies in shells that aren't named, such as most elements' outer s, or in no orbital, as between the atoms. Most metals' empty p shells aren't projected on, so their neighbours' counts and shares take in part of that weight.", "These states are calculated without spin–orbit coupling, which would split Pb 6p.", "The remaining notes are on the crystal's structure and ground state.", "Without spin–orbit coupling, the gap in r²SCAN+rVV10 of a halide of Tl or Pb is typically about 10% too narrow.", "With spin–orbit coupling a gap in r²SCAN+rVV10 is usually too narrow, so it needn't be nearer the real one than the gap without."], "structure": {"cell": {"a": 15.239, "b": 8.548, "c": 7.221, "beta": 109.54}, "sites": [["K", "4i", 0.2686, 0, 0.8422], ["Pb", "2a", 0, 0, 0], ["Pb", "4h", 0, 0.2614, 0.5], ["Cl", "4i", 0.1125, 0, 0.4153], ["Cl", "4i", 0.3848, 0, 0.5604], ["Cl", "8j", 0.1164, 0.2295, 0.905]], "relaxed_in": "r²SCAN+rVV10", "starting_structure": "a calculated one from the Open Quantum Materials Database"}, "values": {"filled_shells": {"K 3p": {"electrons_per_atom": 6.0, "centre_eV": -11.74, "lower_mark_eV": -11.8, "upper_mark_eV": -11.7}, "Pb 6s": {"electrons_per_atom": 2.0, "centre_eV": -5.71, "lower_mark_eV": -7.3, "upper_mark_eV": -0.2}, "Pb 6p": {"electrons_per_atom": 1.2, "centre_eV": null, "lower_mark_eV": null, "upper_mark_eV": -2.0}, "Cl 3p": {"electrons_per_atom": 5.6, "centre_eV": -1.65, "lower_mark_eV": -2.9, "upper_mark_eV": -0.6}}, "shares_within_0.3_eV_of_the_valence_band_top_percent": {"Cl 3p": 78, "Pb 6s": 21, "the rest": 1}, "shares_within_0.3_eV_of_the_conduction_band_bottom_percent": {"Pb 6p": 76, "Cl 3p": 6, "the rest": 17}, "shares_of_the_highest_filled_state_percent": {"Cl 3p": 78, "Pb 6s": 21, "the rest": 1}, "shares_of_the_lowest_empty_state_percent": {"Pb 6p": 74, "Cl 3p": 4, "the rest": 21}}, "ground_state": {"method": "r²SCAN+rVV10", "program": "our DFT code", "energy_above_hull_meV_per_atom": 71, "magnetic_order": "none"}, "notes_on_the_results": {"notes": ["Part of Pb 6p lies far down, among the s bands, which pull its lower mark down to −14.0 eV, and can pull its centre too, which comes out at −4.17 eV, so neither is given as a value.", "The highest energy at which K 3p holds most of the states is −11.64 eV, and the next band begins 4.80 eV above that."]}, "run_times": {"this_property": ["Our DFT code, r²SCAN+rVV10 single point with density of states (13 atoms, 4×4×4 k-mesh, 8×8×8 k-mesh for the density of states): 71 s on 16 vCPUs (Intel Xeon)."]}}